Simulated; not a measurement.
{"molecule": "GeMe2(OMe)", "what": "The cross section and rate for the ionisation of methoxodimethylgermanium by electrons, with its polarisability, in the gas", "formula": "C3H9GeO", "ligands": {"Me": "methyl", "OMe": "methoxo"}, "about": "Each species is calculated as one molecule in vacuum, in its lowest form found. Molecules are chosen to fill series, and some have never been made.", "series": ["The ions of MMe2(OMe), in the gas", "The ions of Ge(OMe)X2, in the gas", "The ions of GeMe2X, in the gas", "The ions of GeMeₙ(OMe), in the gas", "The ions of GeMe₃₋ₙ(OMe)ₙ, in the gas", "The ions of GeMe2(OMe)ₙ, in the gas"], "method": {"structure": "The lowest form found of the neutral, a doublet, from starts that the learned potential OrbMol-v2 proposed. It was relaxed in ωB97X-D3(BJ), in PySCF.", "cross_section": "The binary-encounter-Bethe (BEB) model of Kim and Rudd (Phys. Rev. A 50, 3954), a formula with no fitted constant, on the binding and kinetic energies of Hartree–Fock orbitals from PySCF 2.15.1. Those are in def2-TZVP. The level with the largest share (96%) of the orbital that ωB97X-D3(BJ)'s ion lacks is moved to ωB97M-V's vertical ionisation energy, as is any that lies above that, and the others keep Hartree–Fock's energies, which are often too deep. The rates depend strongly on those levels, so they're rougher than the peak. It's the total over all the ions that a collision gives, but leaves out excitation followed by autoionisation. Orbitals of like energies are listed together. Atoms beyond Ne have that basis uncontracted, and SBKJC core potentials, after Huo and Kim (Chem. Phys. Lett. 319, 576). Ionisation from those cores is left out.", "on_G₀W₀'s_levels": "The same sum, on ωB97X-D3(BJ)'s orbitals in that basis, with their binding energies from PySCF's G₀W₀ (density-fitted, by analytic continuation), and with no level moved. Each estimates a band of the photoelectron spectrum, without spin–orbit coupling, though beyond about 20 eV a real band often breaks up into satellites. Levels that DFT puts deeper than 40 eV only keep DFT's energies, and are marked so. A level's make-up is Löwdin's, in the free atoms' orbitals. Each spin has levels of its own, which only roughly stand for the ion's multiplets.", "dipole_and_polarisability": "ωB97M-V without its VV10 term, in PySCF, with all electrons in x2c-TZVPPall and diffuse functions. The polarisability is the electronic part alone, from the dipole in small static fields."}, "checks_against_measurements": ["On 13 measured peak cross sections of main-group molecules (etchants, CO2 and halides of Si, Ga, Ge and Sn), BEB on Hartree–Fock's levels is off by a mean of 1.54 Å² (20.6%), and it misses the limits that were set beforehand (20% in values, 50% in their differences, and 85% of those with the right sign). Its mean signed error is -9.8%, and its largest is 3.71 Å². Its differences between related molecules are 38% off, and 10 of the 11 that are clearly not zero have the right sign. On those 13, BEB on G₀W₀'s levels is off by 22.7%, and misses the limits too. On 7 more (alcohols, oxides of nitrogen and C2H2), which are too few to judge, the two are off by 12.5% and 20.6%, or 16.1% and 19.5% with a rough value for SiMe4.", "The rates, and the cross sections away from the peak, aren't checked.", "On 240 measured photoelectron bands up to 20 eV, of 50 small closed-shell molecules with no metal (matched in order), G₀W₀ is off by a mean of 0.24 eV (1.6%) and at most 1.0 eV, which passes the limit of 3% that was set beforehand. On 58 measured first bands of closed shells, many with heavy atoms, G₀W₀ is off by a mean of 0.15 eV (1.3%) and at most 0.5 eV, which passes the limit of 3% that was set beforehand. Radicals' aren't checked.", "On 16 measured polarisabilities (of hydrides, halides, three metallocenes and OsO4), ωB97M-V is off by a mean of 0.31 Å³ (3.6%), which passes the limit of 6% that was set beforehand, as do its trends. It had no case like this one, so this counts as unchecked."], "vertical_ionisation_energy_eV": {"ωB97M-V": 7.43, "PBE0-D3(BJ)": 7.42, "r²SCAN-D4": 7.41, "B2GP-PLYP-D3(BJ)": 7.38, "CCSD(T)": 7.43}, "Hartree–Fock_orbitals_[binding_eV,kinetic_eV,electrons]": [[8.4, 23.6, 1, "moved to the ionisation energy"], [11.0, 32.4, 1], [11.5, 37.7, 1], [11.7, 49.3, 1], [12.1, 42.2, 2], [12.3, 44.5, 1], [14.4, 33.6, 1], [14.7, 34.0, 1], [14.9, 26.3, 4], [15.3, 24.8, 2], [15.5, 26.0, 1], [15.8, 30.8, 1], [16.3, 34.0, 3], [16.7, 34.0, 1], [18.1, 34.0, 1], [18.8, 30.6, 1], [24.4, 40.8, 2], [25.2, 33.1, 2], [26.0, 30.1, 2], [35.7, 68.5, 2], [305.7, 436.0, 6], [558.6, 794.5, 2]], "BEB_cross_section_Å²": {"8 eV": 0.0914, "10 eV": 0.421, "12 eV": 0.793, "15 eV": 1.85, "20 eV": 4.77, "30 eV": 9.13, "50 eV": 12.7, "70 eV": 13.5, "100 eV": 13.1, "200 eV": 10.4, "500 eV": 6.08, "1000 eV": 3.68}, "its_peak": {"eV": 74, "Å²": 13.5}, "BEB_rate_coefficient_for_Maxwellian_electrons_m³_per_s": {"kT = 2 eV": {"value": 5.3e-16, "with_the_methods'_highest_and_lowest_ionisation_energies": [5.3e-16, 5.4e-16]}, "kT = 3 eV": {"value": 3.2e-15, "with_the_methods'_highest_and_lowest_ionisation_energies": [3.2e-15, 3.3e-15]}, "kT = 5 eV": {"value": 1.8e-14, "with_the_methods'_highest_and_lowest_ionisation_energies": [1.8e-14, 1.9e-14]}, "kT = 10 eV": {"value": 9.3e-14, "with_the_methods'_highest_and_lowest_ionisation_energies": [9.3e-14, 9.3e-14]}}, "on_G₀W₀'s_levels": {"G₀W₀_levels_[binding_eV,kinetic_eV,electrons,make-up]": [[7.7, 26.6, 1, "49% Ge 4p"], [10.2, 49.4, 1, "57% O 2p, 22% C 2p"], [10.5, 47.5, 2, "52% O 2p, 24% C 2p"], [11.0, 45.1, 1, "46% O 2p, 25% C 2p"], [11.1, 36.5, 1, "43% C 2p, 25% O 2p"], [11.4, 34.3, 1, "50% C 2p"], [13.7, 36.4, 2, "46% C 2p, 22% H 1s"], [14.1, 26.9, 4, "58% C 2p, 38% H 1s"], [14.5, 25.3, 2, "58% C 2p, 36% H 1s"], [14.6, 28.9, 1, "52% C 2p, 25% H 1s"], [14.7, 32.9, 1, "45% C 2p, 20% O 2p"], [15.2, 30.9, 4, "50% C 2p, 24% H 1s"], [16.9, 31.9, 2, "32% C 2p, 28% O 2p"], [21.8, 42.4, 2, "39% C 2s, 33% H 1s"], [22.3, 34.1, 2, "51% C 2s, 38% H 1s"], [22.8, 30.4, 2, "48% C 2s, 33% H 1s"], [30.2, 68.4, 2, "64% O 2s"], [279.7, 435.5, 6, "99% C 1s", "DFT's"], [522.3, 793.9, 2, "100% O 1s", "DFT's"]], "BEB_cross_section_Å²": {"8 eV": 0.0379, "10 eV": 0.32, "12 eV": 0.914, "15 eV": 2.28, "20 eV": 5.73, "30 eV": 10.6, "50 eV": 14.4, "70 eV": 15.1, "100 eV": 14.6, "200 eV": 11.4, "500 eV": 6.65, "1000 eV": 4.01}, "its_peak": {"eV": 72, "Å²": 15.1}, "BEB_rate_coefficient_for_Maxwellian_electrons_m³_per_s": {"kT = 2 eV": 5.3e-16, "kT = 3 eV": 3.6e-15, "kT = 5 eV": 2.1e-14, "kT = 10 eV": 1.1e-13}, "agreement": "Its first level, at 7.72 eV, is 4% above ωB97M-V's vertical ionisation energy. Its peak is 12% above that on Hartree–Fock's levels, and its rate at kT = 3 eV is 12% above theirs."}, "in_ωB97M-V": {"dipole_moment_D": 1.34, "mean_polarisability_Å³": 11.8}, "atoms_in_ωB97X-D3(BJ)_Å": "Ge 0.000 0.000 0.000; C -0.599 0.595 1.777; H 0.190 1.220 2.226; H -1.516 1.196 1.676; H -0.808 -0.253 2.443; C 0.327 1.512 -1.195; H -0.608 2.053 -1.402; H 1.041 2.197 -0.711; H 0.759 1.163 -2.143; C 1.863 -1.692 1.186; O 1.632 -0.725 0.183; H 2.925 -1.985 1.151; H 1.254 -2.602 1.036; H 1.651 -1.301 2.199", "run_times": ["ωB97X-D3(BJ) relaxations of a neutral species, with its vibrations, and its single points in four functionals and with spin–orbit coupling, and its ions at that structure, its Hartree–Fock orbitals and its dipole in small fields, in PySCF (14 atoms): 817 s on 4 vCPUs (AMD EPYC).", "ωB97X-D3(BJ) single points of a neutral and its cation, with the neutral's Hartree–Fock orbitals and G0W0 levels, in PySCF (14 atoms): 116 s on 4 vCPUs (Intel Xeon)."]}